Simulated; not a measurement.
{"material": "monolayer HfS₂ on In(001)", "family": "contacts to monolayer semiconductors", "design": {"channel": "HfS2", "contact": "In", "face": "(001)"}, "system": "monolayer HfS₂ on In(001)", "channel": "HfS₂", "contact": "In", "contact_structure": "body-centred tetragonal", "contact_face": "(001)", "method": "One unstrained sheet on a slab of the contact, relaxed in r²SCAN+rVV10 by our DFT code, with 0.1 eV of Gaussian smearing, from a structure that the learned potential PET-MAD had chosen and relaxed. The Fermi level and the electrostatic potential are from r²SCAN+rVV10 single points in our DFT code. The work of separation is from r²SCAN+rVV10 single points on the whole and its two parts, in our DFT code. The free sheet's HSE06 band edges, from our DFT code, with corrections for spin–orbit coupling and the k-mesh from r²SCAN+rVV10 in VASP 6.6.1 (our patched build), are placed by the electrostatic potential at the sheet's innermost atoms. The values are the cells' weighted mean. The sheet can shift the work function even of this contact's underside, so that is taken from a single point on each bare slab, with the contact's atoms left in place, in r²SCAN+rVV10 in our DFT code. The change in the vacuum level is counted from that bare underside too, so it includes any change that the sheet makes by moving the contact's top atoms.", "check_against_measurements": {"summary": "Against published spectra of 18 monolayers on clean conductors (such as those of Bruix et al.), hole barriers were 0.20 eV off (root mean square, and 0.64 at worst), and the change from one channel to another 0.13 eV off, while three monolayer transistors' electron barriers (Xing et al. and Liu et al.) were 0.16 to 0.63 eV under the calculated ones. The change from one contact to another is much less sure: in those spectra it was 0.23 eV off, no better than predicting no change (0.20), and in devices, mostly of thicker flakes that were calculated as one sheet, it was 0.34 eV off against 0.42, a gain that rests on one laboratory's series, with only 5 of 14 large calculated changes measured at half their size or more. One more measured contact gave no result, as its relaxation didn't settle. A later comparison, with one spectrum each of MoSSe, WSSe, PtTe₂, phosphorene, arsenene and PbI₂ (such as that of Sakano et al.), was worse: their hole barriers were 0.38 eV off (0.73 for phosphorene), and a change of channel 0.41 eV, against 0.73 for predicting none. Beyond those, only the dichalcogenides of Mo and W, PtSe₂, InSe and GaSe were compared. The other properties, the metallic compounds and most of the other contacts weren't.", "properties": {"electron barrier": {"bar": "missed, with an error of 0.23 eV in a change of contact in spectra, against 0.20 for predicting no change, though it met the bar in devices and, over all the spectra, for a change of channel", "least_change_taken_as_resolved": "0.45 eV"}, "hole barrier": {"bar": "missed, with an error of 0.23 eV in a change of contact in spectra, against 0.20 for predicting no change, though it met the bar in devices and, over all the spectra, for a change of channel", "least_change_taken_as_resolved": "0.45 eV"}}, "failed": {"a barrier's change between two contacts, against spectra": "an error in a change of 0.23 eV, against a bar of 0.40 and 0.20 for predicting no change, though it beat that against devices"}}, "limits": "This is an ideal, clean and static contact to an undoped sheet, unlike a metal that is evaporated straight onto one. The free sheet's edges are moved rigidly, which leaves out the contact's screening of the gap and the mixing of their states. Barriers read from transistors can be far lower. Only pure Fe, Co and Ni have spin, and no charge density wave is looked for, though a contact's free top layer can relax into one. A thin slab's work function and the change in its vacuum level swing with its thickness, and the sheet can settle differently on each slab. Here the two slabs' changes are 0.01 eV apart (0.3% of the work function).", "definitions": "The electron barrier is the sheet's conduction edge less the Fermi level, and the hole barrier the Fermi level less its valence edge. The spacing is between the two facing planes of atoms. The work of separation parts the two without letting either relax.", "free_sheet": {"structure": "1T", "lattice_A": [3.633, 3.633], "ionisation_energy_eV": 6.946, "electron_affinity_eV": 4.893}, "values": {"electron_barrier_eV": null, "hole_barrier_eV": null, "work_function_of_slab_underside_eV": 3.97, "vacuum_level_change_on_adding_sheet_eV": 1.117, "rigid_work_of_separation_J_per_m2": 0.474, "spacing_between_outer_planes_A": 2.997}, "cells": [{"contact_thickness": "4 planes", "contact_strains": [0.0186, -0.0198], "area_A2": 102.89, "weight": 0.5, "values": {"electron_barrier_eV": null, "hole_barrier_eV": null, "work_function_of_slab_underside_eV": 3.967, "vacuum_level_change_on_adding_sheet_eV": 1.124, "rigid_work_of_separation_J_per_m2": 0.465, "spacing_between_outer_planes_A": 3.002}, "largest_force_eV_per_A": 0.014, "structure_from_learned_potential": {"cell_A": [[0.0, 6.293, 0.0], [-16.35, -3.146, 0.0], [0.0, 0.0, 27.437]], "symbols": ["Hf", "S", "S", "Hf", "S", "S", "Hf", "S", "S", "Hf", "S", "S", "Hf", "S", "S", "Hf", "S", "S", "Hf", "S", "S", "Hf", "S", "S", "Hf", "S", "S", "In", "In", "In", "In", "In", "In", "In", "In", "In", "In", "In", "In", "In", "In", "In", "In", "In", "In", "In", "In", "In", "In", "In", "In", "In", "In", "In", "In", "In", "In", "In", "In", "In", "In", "In", "In", "In", "In", "In", "In"], "positions_A": [[-29.824, 1.936, 19.009], [-29.826, 4.029, 20.435], [-28.011, 2.979, 17.535], [-26.192, 1.936, 19.008], [-26.193, 4.028, 20.435], [-24.374, 2.98, 17.535], [-28.011, 5.072, 19.01], [-28.008, 7.176, 20.428], [-26.192, 6.124, 17.545], [-22.56, 1.936, 19.01], [-22.559, 4.028, 20.437], [-20.739, 2.981, 17.539], [-24.374, 5.072, 19.011], [-24.376, 7.176, 20.429], [-22.559, 6.124, 17.547], [-18.93, 1.934, 19.011], [-18.924, 4.029, 20.437], [-17.108, 2.981, 17.543], [-20.738, 5.075, 19.015], [-20.743, 7.177, 20.432], [-18.929, 6.126, 17.545], [-15.297, 1.93, 19.012], [-15.292, 4.03, 20.432], [-13.476, 2.979, 17.545], [-17.105, 5.08, 19.012], [-17.111, 7.176, 20.435], [-15.297, 6.127, 17.539], [-0.04, -0.064, 14.527], [-3.311, -0.064, 14.498], [-6.56, -0.053, 14.473], [-9.803, -0.049, 14.463], [-13.046, -0.055, 14.479], [0.053, 3.081, 14.51], [-3.225, 3.085, 14.541], [-6.523, 3.097, 14.553], [-9.811, 3.102, 14.552], [-13.098, 3.095, 14.547], [-1.635, 4.72, 11.957], [-4.905, 4.72, 11.957], [-8.175, -1.573, 11.957], [-11.445, -1.573, 11.957], [-14.715, -1.573, 11.957], [-1.635, 1.573, 11.957], [-4.905, 1.573, 11.957], [-8.175, 1.573, 11.957], [-11.445, 1.573, 11.957], [-14.715, 1.573, 11.957], [-3.27, 3.146, 9.493], [-6.54, 3.146, 9.493], [-9.81, 3.146, 9.493], [-13.08, 3.146, 9.493], [0.0, 0.0, 9.493], [-3.27, 0.0, 9.493], [-6.54, 0.0, 9.493], [-9.81, 0.0, 9.493], [-13.08, 0.0, 9.493], [0.0, 3.146, 9.493], [-4.905, 1.573, 7.0], [-8.175, 1.573, 7.0], [-11.445, 1.573, 7.0], [-14.715, 1.573, 7.0], [-1.635, 4.72, 7.0], [-4.905, 4.72, 7.0], [-8.175, -1.573, 7.0], [-11.445, -1.573, 7.0], [-14.715, -1.573, 7.0], [-1.635, 1.573, 7.0]]}, "structure_after_dft": {"cell_A": [[0.0, 6.293, 0.0], [-16.35, -3.146, 0.0], [0.0, 0.0, 27.437]], "symbols": ["Hf", "S", "S", "Hf", "S", "S", "Hf", "S", "S", "Hf", "S", "S", "Hf", "S", "S", "Hf", "S", "S", "Hf", "S", "S", "Hf", "S", "S", "Hf", "S", "S", "In", "In", "In", "In", "In", "In", "In", "In", "In", "In", "In", "In", "In", "In", "In", "In", "In", "In", "In", "In", "In", "In", "In", "In", "In", "In", "In", "In", "In", "In", "In", "In", "In", "In", "In", "In", "In", "In", "In", "In"], "positions_A": [[-29.821, 1.936, 19.041], [-29.824, 4.028, 20.471], [-28.009, 2.985, 17.565], [-26.19, 1.938, 19.038], [-26.19, 4.028, 20.472], [-24.372, 2.985, 17.564], [-28.008, 5.074, 19.046], [-28.006, 7.178, 20.463], [-26.19, 6.125, 17.571], [-22.56, 1.936, 19.04], [-22.556, 4.028, 20.472], [-20.737, 2.984, 17.566], [-24.372, 5.074, 19.046], [-24.374, 7.178, 20.463], [-22.556, 6.126, 17.57], [-18.928, 1.933, 19.044], [-18.922, 4.029, 20.471], [-17.105, 2.982, 17.568], [-20.737, 5.075, 19.047], [-20.742, 7.177, 20.466], [-18.925, 6.127, 17.569], [-15.295, 1.929, 19.047], [-15.289, 4.03, 20.467], [-13.474, 2.979, 17.57], [-17.103, 5.079, 19.045], [-17.109, 7.176, 20.47], [-15.293, 6.13, 17.567], [-0.073, -0.074, 14.586], [-3.341, -0.074, 14.556], [-6.581, -0.06, 14.525], [-9.807, -0.056, 14.512], [-13.034, -0.062, 14.528], [0.074, 3.076, 14.563], [-3.196, 3.074, 14.592], [-6.498, 3.084, 14.6], [-9.812, 3.086, 14.603], [-13.125, 3.079, 14.599], [-1.635, 4.72, 11.977], [-4.905, 4.72, 11.977], [-8.175, -1.573, 11.977], [-11.445, -1.573, 11.977], [-14.715, -1.573, 11.977], [-1.635, 1.573, 11.977], [-4.905, 1.573, 11.977], [-8.175, 1.573, 11.977], [-11.445, 1.573, 11.977], [-14.715, 1.573, 11.977], [-3.27, 3.146, 9.418], [-6.54, 3.146, 9.418], [-9.81, 3.146, 9.418], [-13.08, 3.146, 9.418], [0.0, 0.0, 9.418], [-3.27, 0.0, 9.418], [-6.54, 0.0, 9.418], [-9.81, 0.0, 9.418], [-13.08, 0.0, 9.418], [0.0, 3.146, 9.418], [-4.905, 1.573, 6.917], [-8.175, 1.573, 6.917], [-11.445, 1.573, 6.917], [-14.715, 1.573, 6.917], [-1.635, 4.72, 6.917], [-4.905, 4.72, 6.917], [-8.175, -1.573, 6.917], [-11.445, -1.573, 6.917], [-14.715, -1.573, 6.917], [-1.635, 1.573, 6.917]]}}, {"contact_thickness": "5 planes", "contact_strains": [0.0186, -0.0198], "area_A2": 102.89, "weight": 0.5, "values": {"electron_barrier_eV": null, "hole_barrier_eV": null, "work_function_of_slab_underside_eV": 3.974, "vacuum_level_change_on_adding_sheet_eV": 1.111, "rigid_work_of_separation_J_per_m2": 0.484, "spacing_between_outer_planes_A": 2.993}, "largest_force_eV_per_A": 0.018, "structure_from_learned_potential": {"cell_A": [[0.0, 6.293, 0.0], [-16.35, -3.146, 0.0], [0.0, 0.0, 29.972]], "symbols": ["Hf", "S", "S", "Hf", "S", "S", "Hf", "S", "S", "Hf", "S", "S", "Hf", "S", "S", "Hf", "S", "S", "Hf", "S", "S", "Hf", "S", "S", "Hf", "S", "S", "In", "In", "In", "In", "In", "In", "In", "In", "In", "In", "In", "In", "In", "In", "In", "In", "In", "In", "In", "In", "In", "In", "In", "In", "In", "In", "In", "In", "In", "In", "In", "In", "In", "In", "In", "In", "In", "In", "In", "In", "In", "In", "In", "In", "In", "In", "In", "In", "In", "In"], "positions_A": [[-23.385, 5.086, 21.545], [-23.387, 7.18, 22.97], [-21.572, 6.131, 20.074], [-19.752, 5.087, 21.544], [-19.753, 7.179, 22.971], [-17.935, 6.13, 20.074], [-21.571, 8.225, 21.546], [-21.57, 10.328, 22.965], [-19.752, 9.276, 20.082], [-16.119, 5.087, 21.544], [-16.119, 7.179, 22.972], [-14.299, 6.132, 20.076], [-17.936, 8.223, 21.547], [-17.936, 10.328, 22.964], [-16.119, 9.276, 20.083], [-12.487, 5.086, 21.545], [-12.485, 7.18, 22.972], [-10.667, 6.132, 20.078], [-14.3, 8.225, 21.549], [-14.301, 10.328, 22.967], [-12.489, 9.278, 20.082], [-8.856, 5.083, 21.544], [-8.853, 7.181, 22.967], [-7.034, 6.132, 20.081], [-10.667, 8.23, 21.546], [-10.669, 10.328, 22.968], [-8.857, 9.278, 20.077], [0.012, -0.028, 17.061], [-3.268, -0.026, 17.06], [-6.553, -0.032, 17.049], [-9.84, -0.041, 17.022], [-13.108, -0.038, 16.994], [-0.01, 3.115, 16.974], [-3.257, 3.118, 16.972], [-6.505, 3.112, 16.99], [-9.765, 3.105, 17.02], [-13.046, 3.112, 17.051], [-1.635, 4.72, 14.482], [-4.905, 4.72, 14.482], [-8.175, -1.573, 14.482], [-11.445, -1.573, 14.482], [-14.715, -1.573, 14.482], [-1.635, 1.573, 14.482], [-4.905, 1.573, 14.482], [-8.175, 1.573, 14.482], [-11.445, 1.573, 14.482], [-14.715, 1.573, 14.482], [-3.27, 3.146, 11.982], [-6.54, 3.146, 11.982], [-9.81, 3.146, 11.982], [-13.08, 3.146, 11.982], [0.0, 0.0, 11.982], [-3.27, 0.0, 11.982], [-6.54, 0.0, 11.982], [-9.81, 0.0, 11.982], [-13.08, 0.0, 11.982], [0.0, 3.146, 11.982], [-4.905, 1.573, 9.492], [-8.175, 1.573, 9.492], [-11.445, 1.573, 9.492], [-14.715, 1.573, 9.492], [-1.635, 4.72, 9.492], [-4.905, 4.72, 9.492], [-8.175, -1.573, 9.492], [-11.445, -1.573, 9.492], [-14.715, -1.573, 9.492], [-1.635, 1.573, 9.492], [-6.54, 0.0, 7.0], [-9.81, 0.0, 7.0], [-13.08, 0.0, 7.0], [0.0, 3.146, 7.0], [-3.27, 3.146, 7.0], [-6.54, 3.146, 7.0], [-9.81, 3.146, 7.0], [-13.08, 3.146, 7.0], [0.0, 0.0, 7.0], [-3.27, 0.0, 7.0]]}, "structure_after_dft": {"cell_A": [[0.0, 6.293, 0.0], [-16.35, -3.146, 0.0], [0.0, 0.0, 29.972]], "symbols": ["Hf", "S", "S", "Hf", "S", "S", "Hf", "S", "S", "Hf", "S", "S", "Hf", "S", "S", "Hf", "S", "S", "Hf", "S", "S", "Hf", "S", "S", "Hf", "S", "S", "In", "In", "In", "In", "In", "In", "In", "In", "In", "In", "In", "In", "In", "In", "In", "In", "In", "In", "In", "In", "In", "In", "In", "In", "In", "In", "In", "In", "In", "In", "In", "In", "In", "In", "In", "In", "In", "In", "In", "In", "In", "In", "In", "In", "In", "In", "In", "In", "In", "In"], "positions_A": [[-23.381, 5.088, 21.481], [-23.385, 7.183, 22.91], [-21.568, 6.142, 20.003], [-19.75, 5.091, 21.482], [-19.751, 7.183, 22.914], [-17.932, 6.143, 20.005], [-21.57, 8.226, 21.49], [-21.567, 10.334, 22.904], [-19.748, 9.282, 20.014], [-16.118, 5.091, 21.482], [-16.115, 7.183, 22.914], [-14.297, 6.141, 20.004], [-17.933, 8.226, 21.492], [-17.933, 10.335, 22.905], [-16.118, 9.282, 20.014], [-12.487, 5.087, 21.482], [-12.481, 7.184, 22.91], [-10.664, 6.139, 20.004], [-14.297, 8.227, 21.49], [-14.3, 10.334, 22.905], [-12.487, 9.283, 20.008], [-8.855, 5.082, 21.484], [-8.849, 7.186, 22.905], [-7.031, 6.136, 20.008], [-10.663, 8.23, 21.484], [-10.668, 10.331, 22.906], [-8.854, 9.286, 20.003], [0.019, -0.036, 17.061], [-3.28, -0.034, 17.062], [-6.572, -0.039, 17.051], [-9.851, -0.043, 17.024], [-13.115, -0.04, 16.985], [-0.018, 3.113, 16.961], [-3.264, 3.114, 16.957], [-6.513, 3.108, 16.978], [-9.771, 3.103, 17.017], [-13.043, 3.104, 17.049], [-1.635, 4.72, 14.514], [-4.905, 4.72, 14.514], [-8.175, -1.573, 14.514], [-11.445, -1.573, 14.514], [-14.715, -1.573, 14.514], [-1.635, 1.573, 14.514], [-4.905, 1.573, 14.514], [-8.175, 1.573, 14.514], [-11.445, 1.573, 14.514], [-14.715, 1.573, 14.514], [-3.27, 3.146, 12.004], [-6.54, 3.146, 12.004], [-9.81, 3.146, 12.004], [-13.08, 3.146, 12.004], [0.0, 0.0, 12.004], [-3.27, 0.0, 12.004], [-6.54, 0.0, 12.004], [-9.81, 0.0, 12.004], [-13.08, 0.0, 12.004], [0.0, 3.146, 12.004], [-4.905, 1.573, 9.525], [-8.175, 1.573, 9.525], [-11.445, 1.573, 9.525], [-14.715, 1.573, 9.525], [-1.635, 4.72, 9.525], [-4.905, 4.72, 9.525], [-8.175, -1.573, 9.525], [-11.445, -1.573, 9.525], [-14.715, -1.573, 9.525], [-1.635, 1.573, 9.525], [-6.54, 0.0, 7.093], [-9.81, 0.0, 7.093], [-13.08, 0.0, 7.093], [0.0, 3.146, 7.093], [-3.27, 3.146, 7.093], [-6.54, 3.146, 7.093], [-9.81, 3.146, 7.093], [-13.08, 3.146, 7.093], [0.0, 0.0, 7.093], [-3.27, 0.0, 7.093]]}}], "notes_on_the_results": {"why_null": "Values of electron_barrier_eV and hole_barrier_eV that aren't known to be sound are left out."}, "run_times": ["starting structure from the learned potential PET-MAD, 2 runs (67 to 77 atoms): 28 to 29 s each on 16 vCPUs (Intel Xeon).", "r²SCAN+rVV10 relaxation in our DFT code, 2 runs (67 to 77 atoms): 271 to 294 s each on 16 vCPUs (AMD EPYC).", "r²SCAN+rVV10 single point in our DFT code (67 atoms): 609 s on 16 vCPUs (Intel Xeon).", "r²SCAN+rVV10 single points on the whole and its two parts in our DFT code, 2 runs (67 to 77 atoms): 279 to 331 s each on 16 vCPUs (AMD EPYC).", "r²SCAN+rVV10 single point in our DFT code (77 atoms): 483 s on 60 vCPUs (Intel Xeon).", "single point in r²SCAN+rVV10, in our DFT code, 2 runs (40 to 50 atoms): 73 to 105 s each on 16 vCPUs (AMD EPYC, Intel Xeon)."]}